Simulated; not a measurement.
{"formula": "Sc2VO4(AsO4)", "space_group": "I-4m2", "property": "Seebeck coefficient against doping and temperature", "of": {"carriers": "electrons"}, "method": {"name": "Boltzmann equation at a constant relaxation time, on r²SCAN's bands with spin–orbit coupling", "program": "The DFT code and BoltzTraP2 26.3.1", "known_error": "In our only tests with gaps over 1 eV in r²SCAN, on three oxides and TiCoSb, whose gaps reach 2.2 eV, it fell short of all 14 measured coefficients, typically by a third."}, "notes": ["BoltzTraP2 interpolated the bands from 81 k-points that symmetry leaves distinct, and misses further points near the edges by about 1 meV.", "Each mass is that of one parabolic band with as many electrons and the same conductivity or Seebeck coefficient.", "The values without an axis are for grains of all orientations side by side.", "While one sign of carrier conducts, the coefficient depends on how the relaxation time changes with energy, and not on its length. The second set of values has scattering in proportion to the density of states, which in doped crystals missed measurements by more, nearly always falling short, and sometimes had the wrong sign.", "The highest power factor is sought among the dopings of 10¹⁷ to 10²¹ per cm³ that give the coefficient the carriers' own sign, and leave the Fermi level within 0.5 eV of the gap.", "Doping only moves the Fermi level in the static crystal's bands, which is crude at 10²¹ per cm³. Phonon drag and polarons are left out, and whether the crystal can be so doped or so heated isn't calculated.", "The remaining notes are on the crystal's structure and ground state.", "In our tests on thirteen oxides of pentavalent V, the gap in r²SCAN was from 13% narrower than the measured one to 30% wider, and more often wider."], "structure": {"cell": {"a": 6.753, "c": 6.119}, "sites": [["Sc", "2a", 0, 0, 0], ["Sc", "2c", 0, 0.5, 0.25], ["V", "2b", 0, 0, 0.5], ["As", "2d", 0, 0.5, 0.75], ["O", "8i", 0.1915, 0, 0.6806], ["O", "8i", 0.3123, 0, 0.0687]], "relaxed_in": "r²SCAN", "starting_structure": "a calculated one, made by putting other elements into a structure from the Materials Project or the Crystallography Open Database and relaxing it with the learned potential PET-OMat"}, "values": {"net_doping_per_cm3": [1e+18, 1e+19, 1e+20, 1e+21], "seebeck_coefficient_microvolt_per_K": {"300 K": [-573, -376, -189, -55], "600 K": [-671, -473, -279, -116], "900 K": [-740, -542, -346, -167]}, "seebeck_coefficient_with_scattering_by_density_of_states_microvolt_per_K": {"300 K": [-518, -321, -141, -12], "600 K": [-608, -410, -217, -44], "900 K": [-669, -471, -274, -88]}, "seebeck_coefficient_by_axis_microvolt_per_K": {"a": {"300 K": [-573, -376, -189, -49], "600 K": [-665, -467, -272, -101], "900 K": [-728, -530, -333, -152]}, "c": {"300 K": [-573, -376, -189, -70], "600 K": [-688, -490, -298, -149], "900 K": [-767, -569, -373, -197]}}, "conductivity_over_relaxation_time_1e18_per_ohm_m_s": {"300 K": [0.014, 0.14, 1.4, 11], "600 K": [0.012, 0.12, 1.1, 8.7], "900 K": [0.008, 0.08, 0.78, 6.3]}, "conductivity_over_relaxation_time_by_axis_1e18_per_ohm_m_s": {"a": {"300 K": [0.016, 0.16, 1.5, 12], "600 K": [0.013, 0.13, 1.2, 9.0], "900 K": [0.0083, 0.083, 0.8, 6.2]}, "c": {"300 K": [0.011, 0.11, 1.1, 9.2], "600 K": [0.0097, 0.097, 0.95, 8.0], "900 K": [0.0074, 0.074, 0.73, 6.3]}}, "fermi_level_above_the_conduction_band_bottom_eV": {"300 K": [-0.11, -0.05, 0.02, 0.17], "600 K": [-0.28, -0.16, -0.03, 0.13], "900 K": [-0.49, -0.31, -0.13, 0.07]}, "conductivity_mass_in_electron_masses": {"300 K": [2.0, 2.0, 2.0, 2.5], "600 K": [2.4, 2.4, 2.5, 3.3], "900 K": [3.5, 3.5, 3.6, 4.5]}, "seebeck_mass_in_electron_masses": {"300 K": [1.9, 1.9, 1.9, 1.9], "600 K": [2.0, 2.0, 2.0, 2.2], "900 K": [2.2, 2.3, 2.3, 2.4]}, "highest_power_factor_over_relaxation_time_1e10_W_per_m_K2_s": {"300 K": 5.4, "600 K": 12, "900 K": 17}, "doping_at_that_power_factor_per_cm3": {"300 K": 2e+20, "600 K": 5e+20, "900 K": 9e+20}, "seebeck_coefficient_at_that_power_factor_microvolt_per_K": {"300 K": -138, "600 K": -158, "900 K": -172}, "gap_of_these_bands_eV": 3.55}, "ground_state": {"method": "r²SCAN", "program": "dft", "energy_above_hull_meV_per_atom": 1, "magnetic_order": "none"}, "notes_on_the_results": {"notes": ["The bands have a gap of 3.55 eV, against a gap of 3.55 eV without spin–orbit coupling.", "Within 0.3 eV of their bottom, the conduction bands have minima at Γ (one valley) and at the zone-boundary point k = (0.5, 0.5, 0) (2 valleys, 0.26 eV higher). Here k is in the reciprocal axes of the conventional cell. Valleys with a barrier of under 15 meV between them count as one."]}, "run_times": {"this_property": ["r²SCAN+SOC single point with band energies, 2 runs (12 atoms, 4×4×4 k-mesh): 17 s (bands at 36 k-points) and 17 s (bands at 65 k-points) on 16 vCPUs (Intel Xeon).", "BoltzTraP2, band interpolation and Boltzmann transport (12 atoms, 22 bands, 81 irreducible k-points): 14 s on 4 vCPUs (AMD EPYC).", "BoltzTraP2, band interpolation and search for valleys (12 atoms, 22 bands, 81 irreducible k-points): 3 s on 4 vCPUs (AMD EPYC).", "Together these used 10 vCPU-minutes."]}}